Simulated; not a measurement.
{"formula": "Ni2CuZn", "space_group": "Cm", "property": "optical response and colour of a metal", "method": {"name": "r²SCAN", "program": "dft", "known_error": "In our tests on 21 metals, its reflectance near 633 nm missed the measured one by 4 percentage points in the median, but by 19 to 28 in copper, TiN and AuAl₂, and in an earlier test by 38 in VN."}, "notes": ["The spectrum is that of independent particles, without local fields or spin–orbit coupling. The free electrons' damping isn't calculated, but taken as 0.1 eV. The transitions between bands are smeared by 0.1 eV, and their lifetimes, which would smooth peaks and dips, are left out.", "A reflectance is a flat surface's at normal incidence, and the colour is that of its mirror reflection in daylight. They and ε are means over polarisations. The film is free-standing and has that mean ε, and the sunlight is AM1.5G. The sphere is far smaller than the wavelength, and a value for a range is a mean over photon energy.", "r²SCAN puts the filled d bands of Cu too high, so any transitions from them begin too low, in a true metal by some tenths of an eV.", "The lowest plasmon is taken as the first energy at which ε₁ rises through zero with an ε₂ under 2, or under 5 if that zero is sharp. The strongest peak of energy loss can lie far higher. Over 8 eV ε₁ often grazes zero, so the plasmon can be many eV wide, and another zero could have counted. Its energy hasn't been tested against measurement."], "caution": "The crystal's structure or ground state is in some doubt; see the notes after the results.", "structure": {"cell": {"a": 8.328, "b": 2.556, "c": 4.302, "beta": 101.12}, "sites": [["Ni", "2a", 0, 0, 0], ["Ni", "2a", 0.2549, 0, 0.7534], ["Cu", "2a", 0.5046, 0, 0.5099], ["Zn", "2a", 0.75, 0, 0.2478]], "relaxed_in": "r²SCAN", "starting_structure": "a calculated one from the Alexandria database"}, "values": {"unscreened_plasma_energy_of_free_electrons_eV": 5.3, "least_unscreened_plasma_energy_over_polarisations_eV": 5.17, "polarisation_of_plasmon_and_onset": "none, as they are those of the mean ε", "lowest_plasmon_eV": 11.21, "interband_onset_eV": null, "reflectance_percent": {"450 nm": 54, "550 nm": 58, "633 nm": 61, "650 nm": 61}, "permittivity_at_633_nm": {"ε1": -6.8, "ε2": 18}, "interband_ε2": {"0.5 eV": 70, "0.75 eV": 40, "1 eV": 31, "1.25 eV": 27, "1.5 eV": 24, "2 eV": 18, "3 eV": 11, "5 eV": 9.7}, "plasmonic_quality_−ε1/ε2_at_633_nm": 0.37, "colour_CIELAB": {"L*": 81, "a*": 1, "b*": 4, "C*": 4}, "sunlight_absorbed_by_an_opaque_piece_percent": 35, "daylight_through_a_10_nm_film_percent": 26, "width_of_hyperbolic_range_eV": 0.0, "absorption_of_a_small_sphere_in_water_um2_per_um3": {"400 to 700 nm": 19, "700 to 1350 nm": 5.0}, "mean_interband_ε2_from_800_to_2500_nm": 35}, "ground_state": {"method": "r²SCAN", "program": "dft", "energy_above_hull_meV_per_atom": 53, "magnetic_order": "none"}, "notes_on_the_results": {"notes": ["The free electrons' plasma energy is 5.30 eV (5.5 along b, 5.2 at 29° from c and 5.2 at 18° from a). The mean ε₁ first rises through zero at 4.34 eV, but with an ε₂ of 7.0 that is too damped to count as a plasmon. The lowest zero that is sharp, or has little loss, is the plasmon at 11.21 eV.", "Up to 8 eV, the mean ε₂ of the transitions between bands has a local peak of 9.9 at 5.0 eV. It is already over 1 at 0.3 eV, the lowest energy that is looked at, so no onset is given. A clear window, in which it stays under 1 just above the plasmon, is looked for only where the plasmon lies under 5 eV.", "At 633 nm, depending on the polarisation, the reflectance runs from 57 to 65%, a contrast of 8 points.", "The absorption of a small sphere of it in water has no strong, clear peak between 0.5 and 5 eV, but rises to 51 μm² per μm³ by 5 eV. The sphere's plasmon needs ε₁ near −3.5 and a small ε₂.", "From 4.23 eV to 5.05 eV, ε₁ is negative for one polarisation and positive for another. But to count as hyperbolic it has to be larger in size than ε₂ in both, and no such range is 0.05 eV wide. Within that stretch it comes nearest at 4.92 eV, where ε is −1.2 + 8.8i at 8° from c and 1.4 + 10i along b.", "The remaining notes are on the crystal's structure and ground state.", "Another structure of this formula, one from the Materials Project in space group Fm-3m, lies 31 meV per atom below the crystal."]}, "run_times": {"this_property": ["r²SCAN single point with independent-particle optics (4 atoms, 1,470 k-points, 735-point k-mesh for the optics, 62 bands, k·p interpolation between the k-points): 2.0 min on 4 vCPUs (Intel Xeon)."]}}